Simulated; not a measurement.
{"formula": "BaMg5Si3", "space_group": "Cmcm", "property": "relaxed structure and formation energy", "method": {"name": "r²SCAN", "program": "dft", "known_error": "On alloys and other crystals with few anions or none in our tests, it missed measured formation enthalpies by 0.05 eV per atom and volumes by 1.5% on average. Its competing phases and elements may have used one too. Put on one zero, their energies agreed within 0.13 meV per atom in nine of ten, but about one magnetic run in fifty ended in another state."}, "notes": ["A learned potential took the relaxation's first steps, and DFT finished it. No distortion of lower symmetry was looked for, except any that an order of spins or orbitals brings, so the crystal may be unstable against one.", "The hull is built from a list of measured and predicted phases of these elements, in the same method. Most of those were relaxed by a learned potential and then loosely by DFT, which in a few left the potential's cell as it was.", "A label such as Mg1 counts that element's sites, in the structure's order.", "The formation energy is relative to bcc Ba, hcp Mg and diamond Si.", "Our list of phases has no other structure of this formula, so none was compared."], "caution": "Some of these results are doubtful; see the notes after them.", "values": {"formation_energy_eV_per_atom": -0.27, "energy_above_hull_meV_per_atom": 37, "cohesive_energy_eV_per_atom": 3.0, "band_gap_eV": 0.0, "states_at_fermi_level_per_eV_per_atom": 0.03, "unenhanced_sommerfeld_coefficient_mJ_per_K2_per_mol_of_atoms": 0.06, "density_g_per_cm3": 2.73, "volume_Å3_per_atom": 23.15, "magnetic_order": "none", "dimensions_of_bonding": 3, "is_polar": false, "nearest_neighbours_Å": {"Mg–Si": 2.66, "Ba–Si": 3.48}, "neighbours": {"Ba": "7 Si (4 at 3.48, 1 at 3.77 and 2 at 4.09 Å) and 12 Mg at 3.91 to 4.13 Å", "Mg1": "4 Si at 2.90 Å and 6 Mg (2 at 2.91 and 4 at 2.97 Å)", "Mg2": "4 Si (1 at 2.66, 1 at 2.80 and 2 at 2.84 Å), 5 Mg (1 at 2.91, 2 at 3.19 and 2 at 3.20 Å) and 2 Ba at 3.91 Å", "Mg3": "4 Si (1 at 2.70, 2 at 2.72 and 1 at 2.77 Å), 5 Mg (1 at 2.85, 2 at 2.97 and 2 at 3.19 Å) and 2 Ba at 4.03 Å [1 more Mg at 3.98 Å]", "Si1": "6 Mg (4 at 2.72 and 2 at 2.80 Å) and 3 Ba (1 at 3.77 and 2 at 4.09 Å) [2 more Mg at 3.58 Å]", "Si2": "7 Mg at 2.66 to 2.90 Å and 2 Ba at 3.48 Å"}, "shortest_distances_of_other_pairs_Å": {"Si–Si": 3.76}, "lowest_mixture_of_other_formulas": [{"formula": "Ba5Mg19Si12", "space_group": "P-62m", "share_of_atoms": 0.8, "formation_energy_eV_per_atom": -0.332, "structure_is_by_analogy": true}, {"formula": "Mg2Si", "space_group": "Fm-3m", "share_of_atoms": 0.2, "formation_energy_eV_per_atom": -0.204, "structure_is_from": "the Materials Project"}], "energy_above_that_mixture_meV_per_atom": 37}, "structure": {"cell": {"a": 4.404, "b": 14.418, "c": 13.126}, "sites": [["Ba", "4c", 0, 0.1613, 0.25], ["Mg", "4a", 0, 0, 0], ["Mg", "8f", 0, 0.1935, 0.563], ["Mg", "8f", 0, 0.4495, 0.1413], ["Si", "4c", 0, 0.9, 0.25], ["Si", "8f", 0, 0.3775, 0.549]], "relaxed_in": "r²SCAN", "before_relaxation": {"source": "a calculated one from the Alexandria database", "space_group": "Cmcm", "cell": {"a": 4.419, "b": 14.444, "c": 13.2}, "sites": [["Ba", "4c", 0, 0.1594, 0.25], ["Mg", "4a", 0, 0, 0], ["Mg", "8f", 0, 0.194, 0.5637], ["Mg", "8f", 0, 0.4489, 0.1418], ["Si", "4c", 0, 0.8987, 0.25], ["Si", "8f", 0, 0.3783, 0.5489]]}}, "notes_on_the_results": {"notes": ["The states at the Fermi level are averaged over about 0.1 eV. Its bands overlap so little that this average may be what gives it most of them, so they and the Sommerfeld coefficient are only rough.", "The relaxed crystal is itself among the listed phases, one from Alexandria.", "No moments survive from a start with parallel spins.", "Any gap is under 0.05 eV, as the valence and conduction bands touch or nearly do.", "Its bands, in r²SCAN, touch or overlap only slightly, and that functional can close a real gap."]}, "run_times": {"relaxation_and_ground_state": ["The learned potential PET-MAD, first guess at the structure, which DFT may not use (18 atoms): 19 s on 4 vCPUs (AMD EPYC).", "r²SCAN single point, 2 runs (18 atoms): 12 s (80 k-points, light settings) and 18 s (24 k-points, spin-polarised) on 4 vCPUs (AMD EPYC).", "r²SCAN single point, 2 runs (18 atoms): 9 s (80 k-points, spin-polarised, light settings) and 17 s (240 k-points) on 16 vCPUs (AMD EPYC).", "r²SCAN relaxation (18 atoms, 96 k-points, 5 steps): 15 s on 16 vCPUs (AMD EPYC).", "r²SCAN single point with band energies, 2 runs (18 atoms, 108 k-points): 10 s (bands at 16 k-points) and 22 s (bands at 130 k-points) on 16 vCPUs (AMD EPYC).", "Together these used 23 vCPU-minutes."]}}